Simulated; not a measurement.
{"material": "amorphous Zr₀.₈Ga₀.₂O₁.₉ on 4H-SiC", "family": "amorphous insulators on GaN and silicon carbide", "design": {"channel": "4H-SiC", "host": "Zr", "guest": "Ga", "share": 0.2, "nitrogen": 0}, "what": "one cell of amorphous Zr₀.₈Ga₀.₂O₁.₉", "formula": "Ga8Zr32O76", "method": "Quenched from the melt with the learned potential PET-MAD, which also gave the vibrations, and relaxed with its cell in r²SCAN (our DFT code). The gap with vibrations is from one snapshot, so its difference from the gap at rest is noisy. A gap is at Γ. It passes over one filled level for every 20 anions, and up to as many empty ones that are spread over fewer than ten atoms. The optical permittivity is from r²SCAN in VASP.", "check_against_measurements": {"summary": "Barriers for holes were compared with 18 photoemission values from three groups, mostly of simple oxides on GaN. A change of insulator within one group's values was 0.63 eV off, against 1.03 eV for predicting no change, but among the metal oxides alone it was hardly better than predicting no change. Barriers for electrons failed the same check (1.6 eV off, no better than no change), and oxynitrides, the interface's own dipole and the other properties are unchecked.", "properties": {"barrier for holes": {"bar": "missed, with an error in a change of 0.63 eV, where 0.5 was allowed and predicting no change gives 1.03", "least_change_taken_as_resolved": "0.65 eV"}}, "failed": {"barrier for electrons": "an error in a change of 1.63 eV, against a bar of 0.50 and 1.60 for predicting no change"}}, "known_limit": "Against 12 measured cases on GaN and SiC, ten of this method's conduction edges were within about 0.8 eV, as often high as low. MgO's was about 3 eV too low, and that of an oxide of Al and Ti 1.5 eV too high. So a change in the barrier for electrons between insulators was no better than predicting none.", "caveats": ["By our own rule, a cell is partly crystallised if its cations' strongest Bragg peak is over half a perfect crystal's. Glassy ones have 0.15 to 0.4 of it, and some lie between.", "The hybrid's gaps of these glasses can miss those of real films by about 2 eV either way. Silica's is 9.9 eV against a measured 8.9 (Afanas'ev and Stesmans, 2000), and MgO's barriers on GaN are 2.3 eV for holes and 0.1 for electrons, against a measured 1.2 and 2.8 (Supardan and colleagues, 2019)."], "quench_ps": 14.7, "partly_crystallised": false, "density_g_cm3": 5.359, "optical_permittivity_zz": 4.413, "gap_ev": {"r2scan": 4.141, "hse06": 5.236, "dielectric_dependent_pbe0": 5.776, "dielectric_dependent_pbe0_with_vibrations": 5.611}, "cations": {"Ga": {"anions_around": 4.375, "median_bond_angstrom": 1.897}, "Zr": {"anions_around": 6.781, "median_bond_angstrom": 2.143}}, "largest_force_left_ev_angstrom": 0.036, "structure_from_learned_potential": {"lattice_angstrom": [[11.363, 0.0, 0.0], [0.0, 11.363, 0.0], [0.0, 0.0, 11.363]], "sites_fractional": [["O", 0.472, 0.4236, 0.41], ["O", 0.1992, 0.6703, 0.0074], ["O", 0.1692, 0.4273, 0.7226], ["O", 0.319, 0.8742, 0.6466], ["Zr", 0.4023, 0.9404, 0.7938], ["Zr", 0.3108, 0.6739, 0.3397], ["Ga", 0.5846, 0.539, 0.4046], ["Zr", 0.9924, 0.4118, 0.6642], ["O", 0.5324, 0.3303, 0.9561], ["O", 0.875, 0.5433, 0.6172], ["O", 0.6777, 0.5852, 0.2739], ["Zr", 0.7612, 0.0156, 0.8126], ["O", 0.0135, 0.7316, 0.8658], ["O", 0.736, 0.4131, 0.8466], ["Ga", 0.9691, 0.959, 0.1544], ["Zr", 0.8411, 0.5007, 0.2231], ["Ga", 0.9353, 0.156, 0.5973], ["O", 0.9725, 0.5032, 0.8229], ["O", 0.3616, 0.6677, 0.5224], ["Zr", 0.4961, 0.1954, 0.8369], ["O", 0.8394, 0.312, 0.6247], ["Zr", 0.3219, 0.3503, 0.3301], ["O", 0.3465, 0.3285, 0.8414], ["Zr", 0.3413, 0.3671, 0.0357], ["O", 0.1704, 0.4489, 0.9805], ["O", 0.0666, 0.2257, 0.6692], ["Zr", 0.3543, 0.0091, 0.3297], ["O", 0.4663, 0.0427, 0.9344], ["O", 0.0746, 0.4495, 0.5115], ["O", 0.1033, 0.6316, 0.674], ["O", 0.55, 0.342, 0.7114], ["O", 0.603, 0.9663, 0.2591], ["O", 0.2445, 0.4255, 0.1847], ["Zr", 0.4636, 0.8141, 0.5398], ["O", 0.3266, 0.273, 0.535], ["O", 0.4366, 0.5447, 0.9881], ["O", 0.8188, 0.835, 0.3595], ["O", 0.6034, 0.1286, 0.11], ["O", 0.86, 0.4129, 0.3728], ["Zr", 0.6544, 0.8023, 0.318], ["Zr", 0.1172, 0.5459, 0.1315], ["Zr", 0.5998, 0.0662, 0.5468], ["O", 0.4489, 0.0026, 0.4937], ["Zr", 0.0134, 0.7555, 0.3663], ["O", 0.4504, 0.8075, 0.934], ["O", 0.418, 0.1804, 0.3134], ["O", 0.6682, 0.9025, 0.9172], ["O", 0.5783, 0.6941, 0.4475], ["Zr", 0.5713, 0.5916, 0.1159], ["O", 0.2565, 0.5068, 0.4024], ["Zr", 0.7151, 0.2928, 0.9905], ["Zr", 0.7488, 0.0836, 0.2266], ["Zr", 0.7588, 0.2846, 0.4446], ["O", 0.3943, 0.8334, 0.3605], ["O", 0.685, 0.17, 0.8667], ["O", 0.4587, 0.3732, 0.1811], ["O", 0.7524, 0.0916, 0.4157], ["O", 0.812, 0.9425, 0.1416], ["Zr", 0.6496, 0.7497, 0.8203], ["Ga", 0.5355, 0.236, 0.2153], ["O", 0.5811, 0.586, 0.7353], ["Zr", 0.4534, 0.4796, 0.8004], ["O", 0.3781, 0.4623, 0.6391], ["Zr", 0.1368, 0.5767, 0.8537], ["O", 0.8911, 0.3615, 0.9921], ["O", 0.7142, 0.4644, 0.0867], ["O", 0.0333, 0.9128, 0.2969], ["O", 0.9446, 0.5756, 0.0739], ["Zr", 0.078, 0.0901, 0.3686], ["O", 0.7935, 0.0703, 0.639], ["O", 0.6878, 0.2691, 0.2757], ["O", 0.592, 0.2351, 0.5079], ["Zr", 0.9378, 0.702, 0.6967], ["Zr", 0.7186, 0.4778, 0.6814], ["O", 0.9495, 0.2241, 0.4421], ["O", 0.5607, 0.0536, 0.7197], ["Ga", 0.35, 0.685, 0.9526], ["O", 0.5918, 0.7715, 0.1474], ["O", 0.3849, 0.9593, 0.1456], ["O", 0.5258, 0.822, 0.7107], ["O", 0.0103, 0.396, 0.211], ["Zr", 0.8289, 0.5378, 0.9406], ["Ga", 0.0275, 0.362, 0.3814], ["Zr", 0.9855, 0.2497, 0.091], ["Ga", 0.177, 0.8826, 0.5681], ["Zr", 0.242, 0.0496, 0.0547], ["Zr", 0.8292, 0.9137, 0.5272], ["O", 0.6699, 0.4488, 0.5117], ["O", 0.9336, 0.7679, 0.532], ["O", 0.2417, 0.9485, 0.8896], ["O", 0.1098, 0.1695, 0.0103], ["Zr", 0.2477, 0.2619, 0.6904], ["O", 0.9244, 0.0101, 0.8634], ["O", 0.3366, 0.2, 0.0585], ["Zr", 0.2328, 0.5497, 0.5764], ["O", 0.2059, 0.0606, 0.2342], ["O", 0.9607, 0.1175, 0.2263], ["O", 0.7901, 0.8463, 0.7086], ["O", 0.6465, 0.8941, 0.4993], ["O", 0.6692, 0.6467, 0.9689], ["Ga", 0.4783, 0.3467, 0.557], ["O", 0.9298, 0.6261, 0.2926], ["O", 0.3136, 0.6097, 0.8055], ["O", 0.0727, 0.8801, 0.6921], ["O", 0.2122, 0.0012, 0.4549], ["Zr", 0.5445, 0.94, 0.0728], ["O", 0.1558, 0.6763, 0.2484], ["O", 0.4317, 0.6148, 0.2306], ["Zr", 0.065, 0.9032, 0.8683], ["O", 0.3442, 0.1231, 0.7486], ["O", 0.9803, 0.0162, 0.5129], ["O", 0.162, 0.7507, 0.467], ["O", 0.8189, 0.1786, 0.0802], ["O", 0.0839, 0.9345, 0.0497], ["O", 0.1589, 0.2609, 0.3549], ["O", 0.7909, 0.6379, 0.7889]]}, "structure_after_r2scan": {"lattice_angstrom": [[11.175, -0.079, 0.256], [-0.079, 11.298, -0.024], [0.256, -0.024, 11.524]], "sites_fractional": [["O", 0.4734, 0.4243, 0.4088], ["O", 0.1911, 0.6662, 0.0116], ["O", 0.1705, 0.4182, 0.7272], ["O", 0.3156, 0.8846, 0.6466], ["Zr", 0.4032, 0.9371, 0.7945], ["Zr", 0.3097, 0.6847, 0.3446], ["Ga", 0.5882, 0.5428, 0.407], ["Zr", 0.9928, 0.4044, 0.6658], ["O", 0.5269, 0.3308, 0.953], ["O", 0.882, 0.5377, 0.6193], ["O", 0.683, 0.5827, 0.2715], ["Zr", 0.7593, 0.0147, 0.8064], ["O", 0.0158, 0.727, 0.8672], ["O", 0.7366, 0.4098, 0.8461], ["Ga", 0.9648, 0.9576, 0.1581], ["Zr", 0.8381, 0.4868, 0.2186], ["Ga", 0.932, 0.1504, 0.5895], ["O", 0.9714, 0.5005, 0.8208], ["O", 0.3503, 0.6758, 0.5246], ["Zr", 0.4937, 0.1953, 0.8367], ["O", 0.8336, 0.3102, 0.6203], ["Zr", 0.323, 0.3638, 0.3209], ["O", 0.3405, 0.325, 0.8456], ["Zr", 0.3359, 0.3686, 0.036], ["O", 0.1597, 0.4405, 0.987], ["O", 0.054, 0.2167, 0.6739], ["Zr", 0.364, 0.0154, 0.3275], ["O", 0.4513, 0.044, 0.9417], ["O", 0.0807, 0.4351, 0.5157], ["O", 0.1143, 0.6236, 0.6736], ["O", 0.5499, 0.3381, 0.7131], ["O", 0.595, 0.9771, 0.2561], ["O", 0.2451, 0.4416, 0.1843], ["Zr", 0.4613, 0.8187, 0.5413], ["O", 0.3189, 0.2862, 0.5581], ["O", 0.4344, 0.5452, 0.9921], ["O", 0.8196, 0.8146, 0.3646], ["O", 0.6065, 0.1468, 0.1113], ["O", 0.867, 0.4218, 0.3782], ["Zr", 0.6524, 0.8107, 0.3122], ["Zr", 0.1083, 0.555, 0.1428], ["Zr", 0.6006, 0.0714, 0.5467], ["O", 0.4499, 0.0109, 0.4928], ["Zr", 0.0124, 0.7509, 0.3615], ["O", 0.4534, 0.8039, 0.9343], ["O", 0.4209, 0.1918, 0.3136], ["O", 0.6641, 0.9054, 0.9167], ["O", 0.5772, 0.6985, 0.4435], ["Zr", 0.5682, 0.586, 0.1182], ["O", 0.2554, 0.5133, 0.4009], ["Zr", 0.7147, 0.2868, 0.9897], ["Zr", 0.7478, 0.0934, 0.2228], ["Zr", 0.761, 0.291, 0.445], ["O", 0.4079, 0.8397, 0.3616], ["O", 0.6826, 0.1678, 0.8646], ["O", 0.4639, 0.3875, 0.1761], ["O", 0.746, 0.1048, 0.4054], ["O", 0.8032, 0.9359, 0.1603], ["Zr", 0.6468, 0.7472, 0.8212], ["Ga", 0.5431, 0.2554, 0.2195], ["O", 0.5852, 0.5854, 0.745], ["Zr", 0.4539, 0.4768, 0.8058], ["O", 0.3989, 0.4805, 0.6401], ["Zr", 0.1351, 0.5662, 0.8613], ["O", 0.8895, 0.3592, 0.9901], ["O", 0.7088, 0.4591, 0.0844], ["O", 0.0289, 0.9121, 0.2951], ["O", 0.9362, 0.5709, 0.0709], ["Zr", 0.0795, 0.0883, 0.3609], ["O", 0.7884, 0.0666, 0.6316], ["O", 0.7012, 0.2921, 0.2703], ["O", 0.5887, 0.2399, 0.5051], ["Zr", 0.9511, 0.6978, 0.6967], ["Zr", 0.7214, 0.4755, 0.684], ["O", 0.9507, 0.2213, 0.439], ["O", 0.5583, 0.0495, 0.7208], ["Ga", 0.3468, 0.6834, 0.9578], ["O", 0.593, 0.7746, 0.148], ["O", 0.3848, 0.9522, 0.1463], ["O", 0.5224, 0.8152, 0.7089], ["O", 0.0072, 0.3828, 0.2045], ["Zr", 0.8244, 0.5383, 0.9399], ["Ga", 0.0303, 0.3619, 0.3787], ["Zr", 0.9916, 0.2472, 0.0766], ["Ga", 0.1739, 0.8916, 0.5662], ["Zr", 0.2503, 0.0466, 0.0522], ["Zr", 0.8273, 0.8983, 0.5306], ["O", 0.6664, 0.4551, 0.5169], ["O", 0.9339, 0.7561, 0.5323], ["O", 0.2408, 0.9374, 0.8892], ["O", 0.1185, 0.1613, 0.9944], ["Zr", 0.2363, 0.2478, 0.7056], ["O", 0.9209, 0.0062, 0.8593], ["O", 0.3303, 0.2056, 0.0772], ["Zr", 0.2424, 0.5336, 0.5784], ["O", 0.2111, 0.0578, 0.232], ["O", 0.9624, 0.1194, 0.2193], ["O", 0.7811, 0.8457, 0.7066], ["O", 0.6465, 0.8995, 0.4952], ["O", 0.668, 0.6472, 0.971], ["Ga", 0.4789, 0.353, 0.5593], ["O", 0.9633, 0.6037, 0.277], ["O", 0.3144, 0.6048, 0.8149], ["O", 0.0657, 0.8735, 0.692], ["O", 0.2148, 0.0118, 0.4523], ["Zr", 0.5463, 0.9382, 0.0725], ["O", 0.167, 0.6917, 0.245], ["O", 0.4347, 0.619, 0.2372], ["Zr", 0.063, 0.8998, 0.8718], ["O", 0.343, 0.1174, 0.7555], ["O", 0.9783, 0.0087, 0.5074], ["O", 0.1595, 0.7716, 0.4558], ["O", 0.8255, 0.1671, 0.0671], ["O", 0.0797, 0.932, 0.0492], ["O", 0.1654, 0.2645, 0.3489], ["O", 0.795, 0.6393, 0.7898]]}, "run_times": ["r²SCAN and HSE06 on the channel's crystal in our DFT code (8 atoms): 8 s on 16 vCPUs (Intel Xeon).", "melt, quench and vibrations of the glass with PET-MAD, 6 runs (116 atoms): 1,118 to 2,377 s each on 4 vCPUs (AMD EPYC, Intel Xeon).", "r²SCAN relaxation of the glass in our DFT code, 6 runs (116 atoms): 289 to 874 s each on 16 vCPUs (AMD EPYC, Intel Xeon).", "levels of the glass in our DFT code, once with HSE06 and twice with dielectric-dependent PBE0, 6 runs (116 atoms): 383 to 644 s each on 16 vCPUs (AMD EPYC, Intel Xeon).", "melt and quench of the insulator on the channel with PET-MAD, 10 runs (267 atoms): 562 to 1,664 s each on 16 vCPUs (AMD EPYC, Intel Xeon).", "r²SCAN relaxation of the stack in our DFT code, 10 runs (363 atoms): 187 to 596 s each on 16 vCPUs (AMD EPYC, Intel Xeon)."]}